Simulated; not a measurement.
{"formula": "K3TaBr8", "space_group": "P6_3mc", "property": "relaxed structure and formation energy", "method": {"name": "r²SCAN+rVV10", "program": "dft"}, "notes": ["A learned potential took the relaxation's first steps, and DFT finished it. No distortion of lower symmetry was looked for, except any that an order of spins or orbitals brings, so the crystal may be unstable against one.", "The values with spin–orbit coupling rest on a further run, with no atom moved. All the others leave it out.", "The hull is built from a list of measured and predicted phases of these elements, in the same method. Most of those were relaxed by a learned potential and then loosely by DFT, which in a few left the potential's cell as it was.", "In our tests the cohesive energies of 22 transition metals missed by 0.4 eV per atom on average, and a compound carries its elements' errors in proportion.", "A label such as Br1 counts that element's sites, in the structure's order.", "The formation energy is relative to bcc K, bcc Ta and solid Br₂.", "Our list of phases has no other structure of this formula, so none was compared.", "The gap of a halide in r²SCAN+rVV10 is typically 25 to 35% too narrow, by our tests.", "With spin–orbit coupling a gap in r²SCAN+rVV10 is usually too narrow, so it needn't be nearer the real one than the gap without."], "structure": {"cell": {"a": 9.785, "c": 9.415}, "sites": [["K", "6c", 0.1519, 0.8481, 0], ["Ta", "2b", "1/3", "2/3", 0.4514], ["Br", "2a", 0, 0, 0.2689], ["Br", "2b", "1/3", "2/3", 0.9595], ["Br", "6c", 0.2117, 0.7883, 0.6109], ["Br", "6c", 0.4548, 0.5452, 0.3037]], "relaxed_in": "r²SCAN+rVV10", "before_relaxation": {"source": "a calculated one from the Alexandria database", "space_group": "P6_3mc", "cell": {"a": 10.01, "c": 10.053}, "sites": [["K", "6c", 0.1527, 0.8473, 0], ["Ta", "2b", "1/3", "2/3", 0.4624], ["Br", "2a", 0, 0, 0.2925], ["Br", "2b", "1/3", "2/3", 0.9809], ["Br", "6c", 0.2137, 0.7863, 0.6144], ["Br", "6c", 0.4528, 0.5472, 0.323]]}}, "values": {"formation_energy_eV_per_atom": -1.481, "energy_above_hull_meV_per_atom": 48, "cohesive_energy_eV_per_atom": 3.39, "band_gap_eV": 1.41, "gap_is_direct": true, "least_direct_gap_eV": 1.41, "density_g_per_cm3": 3.99, "volume_Å3_per_atom": 32.53, "magnetic_order": "none", "formation_energy_with_spin_orbit_eV_per_atom": -1.479, "band_gap_with_spin_orbit_eV": 1.27, "least_direct_gap_with_spin_orbit_eV": 1.27, "dimensions_of_bonding": 3, "is_polar": true, "nearest_neighbours_Å": {"Ta–Br": 2.48, "K–Br": 3.1}, "neighbours": {"K": "10 Br at 3.10 to 3.94 Å", "Ta": "6 Br (3 at 2.48 and 3 at 2.55 Å) [TaBr₆ octahedron]", "Br1": "6 K (3 at 3.37 and 3 at 3.61 Å)", "Br2": "3 K at 3.10 Å", "Br3": "1 Ta at 2.55 Å and 3 K (2 at 3.37 and 1 at 3.80 Å)", "Br4": "1 Ta at 2.48 Å and 4 K (2 at 3.84 and 2 at 3.94 Å)"}, "lowest_mixture_of_other_formulas": [{"formula": "KTaBr6", "space_group": "C2/c", "share_of_atoms": 0.667, "formation_energy_eV_per_atom": -1.304, "structure_is_by_analogy": true}, {"formula": "KBr", "space_group": "Fm-3m", "share_of_atoms": 0.333, "formation_energy_eV_per_atom": -1.979, "structure_is_from": "the Materials Project"}], "energy_above_that_mixture_meV_per_atom": 48}, "notes_on_the_results": {"notes": ["No moments survive from a start with parallel spins.", "The band gap is direct, at Γ. The conduction bands are as low at M, to within 0.01 eV."], "on_the_method": {"known_error": "On compounds with a large volume per atom in our tests, it missed measured formation enthalpies by 0.06 eV per atom and volumes by 1.7% on average. Its competing phases and elements may have used any of our builds. Put on one zero, their energies agreed within 0.13 meV per atom in nine of ten, but about one magnetic run in fifty ended in another state."}}, "run_times": {"relaxation_and_ground_state": ["The learned potential PET-MAD, first guess at the structure, which DFT may not use (24 atoms): 13 s on 4 vCPUs (AMD EPYC).", "r²SCAN+rVV10 single point, 2 runs (24 atoms): 6 s (4×4×4 k-mesh) and 18 s (3×3×3 k-mesh, spin-polarised) on 16 vCPUs.", "r²SCAN+rVV10 single point (24 atoms, 12 k-points): 25 s on 4 vCPUs (Intel Xeon).", "r²SCAN+rVV10 relaxation (24 atoms, 3×3×3 k-mesh, 7 steps): 18 s on 16 vCPUs (Intel Xeon).", "r²SCAN+rVV10 single point with band energies, 3 runs (24 atoms, 3×3×3 k-mesh): from 7 s (bands at 10 k-points) to 36 s (bands at 39 k-points) on 16 vCPUs, summing to 51 s.", "r²SCAN+rVV10+SOC single point with band energies, 2 runs (24 atoms, 12 k-points): 37 s (bands at 8 k-points) and 52 s (with a search for the band edges over many further k-points) on 16 vCPUs (Intel Xeon).", "Together these used 51 vCPU-minutes."]}}